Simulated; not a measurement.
{"formula": "Ge3(PO4)F3", "space_group": "R3", "property": "electronic permittivity and Born charges", "method": {"name": "HSE06 perturbation theory, with the ions held, on the structure from r²SCAN", "program": "dft", "known_error": "In our tests of HSE06 on 19 crystals without moments, the electronic permittivity was typically 2% from the measured one, and at worst 35% too low."}, "notes": ["The indices and the reflectance, at normal incidence, hold well below the gap and above the vibrations, and the polarisability is by Clausius and Mossotti's relation. A single permittivity is a mean over directions, and the single index and the reflectance follow from the mean electronic permittivity. The principal indices are listed lowest first, and the birefringence is their spread.", "Tensors have x along a and y in the plane of a and b, and a Born tensor is that of the atom at its site's listed position, with a row for each direction of the field. An element's sites are numbered in the structure's order.", "The remaining notes are on the crystal's structure and ground state.", "The gap in r²SCAN is typically 20 to 30% too narrow, by our tests."], "caution": "Some of these results are doubtful; see the notes after them.", "values": {"electronic_permittivity": 2.94, "refractive_index": 1.71, "principal_refractive_indices": [1.709, 1.709, 1.723], "birefringence": 0.014, "reflectance_below_the_gap": 0.069, "electronic_polarisability_Å3_per_formula_unit": 16.6, "electronic_permittivity_tensor": [[2.92, 0, 0], [0, 2.92, 0], [0, 0, 2.97]], "born_charges_e": [{"site": "Ge", "mean": 2.79, "tensor": [[2.7, 0.5, 0.05], [0.42, 2.81, 0.12], [0.31, 0.16, 2.85]]}, {"site": "P", "mean": 3.92, "tensor": [[3.71, -0.12, 0], [0.12, 3.71, 0], [0, 0, 4.34]]}, {"site": "O1", "mean": -2.28, "tensor": [[-1.92, 0.15, 0], [-0.15, -1.92, 0], [0, 0, -2.99]]}, {"site": "O2", "mean": -1.88, "tensor": [[-2.18, 0.7, -1.06], [0.42, -1.08, 0.39], [-0.87, 0.59, -2.38]]}, {"site": "F", "mean": -1.45, "tensor": [[-1.15, 0.76, -0.29], [1.14, -2.29, 0.76], [-0.57, 0.81, -0.92]]}]}, "structure": {"cell": {"a": 11.607, "c": 4.557}, "sites": [["Ge", "9b", 0.1005, 0.5391, 0], ["P", "3a", 0, 0, 0.8659], ["O", "3a", 0, 0, 0.529], ["O", "9b", 0.0938, 0.9507, 0.9725], ["F", "9b", 0.1299, 0.3965, 0.0701]], "relaxed_in": "r²SCAN", "starting_structure": "a calculated one from the Open Quantum Materials Database"}, "ground_state": {"method": "r²SCAN", "program": "dft", "energy_above_hull_meV_per_atom": 24, "magnetic_order": "none"}, "notes_on_the_results": {"notes": ["The structure's stability wasn't tested in HSE06. In r²SCAN a vibration at Γ is imaginary, at 50i cm⁻¹.", "The remaining notes are on the crystal's structure and ground state.", "The crystal's relaxation moved far from the starting structure."]}, "run_times": {"this_property": ["HSE06 single point (11 atoms, 16 k-points): 11 s on 16 vCPUs (AMD EPYC).", "HSE06 DFPT permittivity and Born charges with their ground state (11 atoms, 16 k-points, further k-points of its own for the field's response): 33 s on 16 vCPUs (Intel Xeon).", "Together these used 12 vCPU-minutes."]}}